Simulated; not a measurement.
{"formula": "CuC6H8O4·2H2O", "space_group": "P-1", "property": "lattice thermal conductivity", "of": {"temperature_K": 300}, "method": {"name": "the phonons' Boltzmann equation with three-phonon, four-phonon and isotope scattering but none by spins, and wave-like tunnelling between branches, on forces from r²SCAN+rVV10", "program": "The DFT code, phono3py 4.13 and FourPhonon 1.3, with our own scripts for the force constants", "known_error": "In our tests near 300 K, some in PBEsol, crystals that were too anharmonic for this method or had imaginary modes came out at 0.3 to 4 times the measured value."}, "notes": ["The forces are those of the ferromagnetic state that was calculated, at 0 K. Heat that the spins carry is left out, and so is their scattering of phonons. That scattering would lower the lattice's part, above all where the spins are disordered. In our test at 300 K, MnF₂, MnO and MnTe, and NiO and Fe₂O₃ with a U, came out at 0.7 to 1.4 times their measured conductivities, but Cr₂O₃ at 3.4 times.", "An element's sites are numbered in the order in which the structure lists them.", "Wavevectors q are in the reciprocal axes of the conventional cell.", "The remaining notes are on the crystal's structure and ground state.", "r²SCAN binds monovalent Cu in oxides too weakly against divalent Cu and the metal, by about 0.1 eV for each Cu atom in our test against measurement. So it makes Cu₂O unstable against CuO and Cu, though the real one is stable.", "Without a U, the gap in r²SCAN+rVV10 of a compound with moments on an open d shell can be several times too narrow.", "r²SCAN+rVV10 can choose the wrong magnetic order, or give one to a crystal that really has none."], "caution": "Some of these results are doubtful; see the notes after them.", "structure": {"cell": {"a": 3.719, "b": 4.735, "c": 11.396, "alpha": 82.76, "beta": 83.28, "gamma": 85.82}, "sites": [["Cu", "1a", 0, 0, 0], ["H", "2i", 0.1258, 0.7912, 0.4415], ["H", "2i", 0.2328, 0.6719, 0.6606], ["H", "2i", 0.2209, 0.4032, 0.3063], ["H", "2i", 0.2307, 0.3931, 0.0963], ["H", "2i", 0.3274, 0.2925, 0.5225], ["H", "2i", 0.4283, 0.0955, 0.1485], ["C", "2i", -0.0468, 0.5004, 0.3326], ["C", "2i", 0.0557, 0.3843, 0.5482], ["C", "2i", 0.1505, 0.2765, 0.7662], ["O", "2i", 0.0061, 0.6923, 0.1285], ["O", "2i", 0.376, 0.0777, 0.7448], ["O", "2i", 0.3348, 0.2041, 0.0755]], "relaxed_in": "r²SCAN+rVV10", "starting_structure": "a measured one from the Crystallography Open Database"}, "values": {"conductivity_W_per_m_K": null}, "ground_state": {"method": "r²SCAN+rVV10", "program": "dft", "energy_above_hull_meV_per_atom": 115, "magnetic_order": "ferromagnetic", "kind_of_order_is_decided_in_this_method": false}, "notes_on_the_results": {"notes": ["The conductivity isn't settled, since the calculation gives its phonons a mean width of 12.4% of their frequencies, which is too wide for the method, whose limit is 8%. That width may be the method's error, since the crystal has stiff bonds, with phonons up to 3245 cm⁻¹, and where such bonds swing, as in a molecular ion, this method can overstate four-phonon scattering. Without four-phonon scattering, whose calculated rates are unsure once they are so high, the mean width would be 2.8%. The fitted force constants give no imaginary phonon.", "Much of the heat would pass by tunnelling between modes, which this method overestimates in a crystal of weakly bound layers, chains or molecules. The solution itself came to 2.29 W/(m K), as a mean over directions. That and the figures below may be far off, and count as no values. In our tests, crystals that were too anharmonic mostly came out at 0.4 to 0.9 times their measured conductivities, but CuI at 4 times. The force constants were fitted to the forces in 142 randomly displaced supercells, with Born charges found by perturbation theory with PBEsol+U, on the crystal as relaxed in that, with a U of 7 eV on Cu.", "By direction, the solution came to 1.67 W/(m K) along a, 1.82 along b and 3.25 along c, and its principal values are 1.44, 1.63 and 3.82. The lowest lies 35° from a. The lowest isn't settled, since much of it is tunnelling between modes, which this method overestimates across weakly bound layers or chains. The middle principal value, 1.63, may be too high, since 45% of it is tunnelling between modes, which this method overestimates across weakly bound chains or molecules.", "The heat capacity is 2.03 MJ/(m³ K). In displacements as large as classical thermal motion's, the cubic forces are 14% of the harmonic ones. The strongest bonds set that figure, which says little of a loosely held atom. Over all the modes, most of which carry little heat, the phonons' widths are on average 12.4% of their frequencies, and would be 2.8% without four-phonon scattering. Four-phonon collisions make 35% of the scattering of those that carry the heat.", "Half of the heat is carried by phonons below 66 cm⁻¹, and nine tenths below 314, in a spectrum that reaches 3245 and whose widest gap runs from 1668 to 2936. Half is carried by free paths of over 5.9 nm, in modes that hold 1.5% of the heat capacity. Half is carried by phonons that are faster than 3.1 km/s, and half by those that live longer than 2.1 ps. These medians follow whichever modes still carry the heat, so more scattering can raise them.", "By frequency, in steps of 50 cm⁻¹ from zero, the shares of the heat are 39, 28, 7, 5, 4, 5, 5 and 4%, with 3% above 400. By branch, counted from the lowest at each wavevector, the first 6 carry 15, 29, 17, 6, 2 and 3%, and the other 69 together 27%.", "These are the 8 modes with the largest shares of the heat on this mesh of 297 wavevectors, each with its number of equivalent wavevectors, its frequency, speed and lifetime, and their joint share: branch 3 at q = (1/11, 0, 0), ×2, 31 cm⁻¹, 5.7 km/s, 10.0 ps, 5.4%; branch 2 at q = (0, 1/9, 0), ×2, 28 cm⁻¹, 4.3 km/s, 11 ps, 3.1%; branch 1 at q = (0, 1/9, 0), ×2, 10 cm⁻¹, 3.1 km/s, 16 ps, 2.4%; branch 2 at q = (1/11, 1/9, 0), ×2, 31 cm⁻¹, 5.4 km/s, 5.3 ps, 2.3%; branch 4 at q = (0, 1/9, 1/3), ×2, 69 cm⁻¹, 6.0 km/s, 3.4 ps, 2.2%; branch 1 at q = (1/11, 0, 0), ×2, 15 cm⁻¹, 2.9 km/s, 13 ps, 1.8%; branch 2 at q = (1/11, 2/9, 1/3), ×2, 56 cm⁻¹, 5.8 km/s, 3.5 ps, 1.4%; branch 3 at q = (0, 1/9, 0), ×2, 39 cm⁻¹, 6.5 km/s, 2.1 ps, 1.4%. The modes nearest Γ also stand for the longer waves that the mesh misses, so their shares, and those of the lowest frequencies, depend on the mesh. The four-phonon rates are sampled at random, so the lifetime and share of a mode that is scattered mostly that way can be far off.", "It would be 58% higher without four-phonon scattering, the same with one isotope of each element, and the same by relaxation times, which treat every collision as resisting the flow. Tunnelling between modes gives 38% of it, or 0.87 W/(m K), which is left out of the shares of the heat above. Our own correction for the longest sound waves, which phono3py's mesh samples poorly, gives 8% of the conductivity. In grains of 100 nm, whose walls scatter every phonon, it is 2.12 W/(m K), or 93% as much. That includes 0.87 W/(m K) of tunnelling, which was calculated again with the walls' scattering added to the modes' widths. Of the heat in those grains, tunnelling aside, half is carried below 72 cm⁻¹ and nine tenths below 319, and the lowest three branches carry 58%. Tunnelling isn't calculated again for the mean values without four-phonon scattering and with one isotope of each element, but is held at 0.87 W/(m K).", "By the fitted force constants, the lowest optical mode at Γ is 72 cm⁻¹, with 40% of its kinetic energy on C (25% on C2 and 13% on C1), 29% on O (11% on O3 and 11% on O2) and 23% on Cu; and the lowest mode of the waves that double the cell, at q = (0, 0, 1/2), is 23 cm⁻¹, with 44% of its kinetic energy on O (18% on O3 and 18% on O1), 38% on Cu and 13% on C. Under 40 cm⁻¹ the fit can be off by tens of cm⁻¹, and can hide a weak instability. A mode can be low because its atoms are heavy, so these shares needn't show which atom is held most loosely.", "At 300 K its phonons are strongly damped. Heat then also shifts their frequencies, which is left out, and can change the value by a third or more. The widths and the four-phonon share may be too high, and the conductivity too low, since the crystal has stiff bonds, with phonons up to 3245 cm⁻¹, and where such bonds swing, as in a molecular ion, this method can overstate four-phonon scattering. Hydrogen's zero-point motion is large, and its effect on the force constants is left out. In our test, r²SCAN gave LiH 1.5 times its measured conductivity, and NaH 3 times a pressed pellet's.", "In its harmonic spectrum, by frozen waves, a mode at Γ or on the zone's boundary is too soft, beside the calculation's noise, to be sure of its frequency or that it's real.", "The remaining notes are on the crystal's structure and ground state.", "Its volume ends 7% smaller than in the measured structure from which it began. The calculation leaves out thermal and zero-point expansion.", "The magnetic order is undecided, since the lowest states are too close to rank with confidence.", "The gap depends on the order: in r²SCAN+rVV10 and on the same k-points, another state, with opposed spins and no net moment, has a gap that is 0.20 eV wider."]}, "run_times": {"this_property": ["Drawing of randomly displaced supercells: 7 s on 4 vCPUs (AMD EPYC).", "r²SCAN+rVV10 single point, 146 runs (spin-polarised): from 11 s (100 atoms, 12 k-points) to 41 s (125 atoms, 18 k-points) on 16 vCPUs (AMD EPYC), summing to 49 min.", "PBEsol+U single point, 2 runs (25 atoms, 48 k-points, spin-polarised): 12 to 14 s each on 4 vCPUs (AMD EPYC).", "PBEsol+U search for the lowest filling of the orbitals (25 atoms, 12 k-points, spin-polarised, light settings): 7 s on 4 vCPUs (AMD EPYC).", "PBEsol+U relaxation, 3 runs (25 atoms, spin-polarised): from 12 s (48 k-points, 2 steps) to 26 s (48 k-points, 14 steps) on 16 vCPUs (AMD EPYC), summing to 61 s.", "PBEsol+U single point with band energies, 2 runs (25 atoms, 210 k-points, spin-polarised): 15 s (bands at 29 k-points) and 20 s (bands at 182 k-points) on 16 vCPUs (AMD EPYC).", "PBEsol+U DFPT permittivity and Born charges with their ground state (25 atoms, 80 k-points, further k-points of its own for the field's response, spin-polarised): 35 s on 16 vCPUs (AMD EPYC).", "phono3py and FourPhonon, phonon Boltzmann transport with three-phonon scattering and randomly sampled four-phonon processes, after a fit of force constants to given forces (25 atoms, 297 three-phonon q-points): 18 min on 16 vCPUs (AMD EPYC).", "Together these used 19 vCPU-hours."]}}